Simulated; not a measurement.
{"formula": "KCN", "space_group": "Pmmn", "property": "relaxed structure and ground state", "method": {"name": "AM05", "program": "VASP 6.6.1", "in_general": "The crystal is relaxed with density functional theory in VASP, a plane-wave PAW code, using AM05, a GGA functional, with spin. DFT starts from a learned potential's guess (PET-MAD or PET-OMat) where that lies near the starting structure, and from the starting structure too where the guess goes far. A few collinear magnetic orders are tried wherever a moment survives, and the relaxation keeps the starting symmetry unless such an order lowers it. All this is at 0 K, for perfectly ordered crystals, without zero-point energy, spin–orbit coupling, a Hubbard U or long-range dispersion forces. VASP gives the energies, forces and stresses, and our own optimiser moves the atoms and the cell, with the stress corrected for the finite cutoff.", "caveats": ["At room temperature it is cubic, with its CN ions oriented at random. This is the ordered orthorhombic form that it takes when cold."]}, "structure": {"origin_choice": 2, "cell": {"a": 4.239, "b": 6.217, "c": 5.318}, "sites": [["K", "2a", 0.25, 0.25, 0.23], ["C", "2b", 0.25, 0.75, 0.3552], ["N", "2b", 0.25, 0.75, 0.1339]], "relaxed_in": "AM05", "starting_structure": "a calculated one from the Materials Cloud three-dimensional crystals database, as copied in the data set Massive Atomic Diversity", "before_relaxation": {"space_group": "Pmmn", "origin_choice": 2, "cell": {"a": 4.145, "b": 6.061, "c": 5.267}, "sites": [["K", "2a", 0.25, 0.25, 0.2275], ["C", "2b", 0.25, 0.75, 0.3602], ["N", "2b", 0.25, 0.75, 0.1366]]}}, "values": {"volume_Å3_per_atom": 23.36, "density_g_per_cm3": 1.54, "band_gap_eV": 5.19, "least_direct_gap_eV": 5.42, "magnetic_order": "none"}, "notes_on_the_results": {"notes": ["Relaxed KCN: space group Pmmn, 6 atoms in the primitive cell, 23.36 Å³ per atom, 1.54 g/cm³", "Neighbours: K has 4 N (2 at 2.87 and 2 at 3.15 Å) and 4 C (2 at 3.06 and 2 at 3.18 Å) [2 more C at 3.77 Å]. C has 1 N at 1.18 Å and 4 K (2 at 3.06 and 2 at 3.18 Å). N has 1 C at 1.18 Å and 4 K (2 at 2.87 and 2 at 3.15 Å).", "Elemental C couldn't be calculated in AM05, so there is no formation energy.", "Magnetism: no moments survive from a start with parallel spins.", "Band gap (AM05): 5.19 eV, indirect, from the zone-boundary point k = (0, 0, 0.5) to Γ. The least direct gap is 5.42 eV, at a point near k = (0, 0, 0.28). Here k is in the reciprocal axes of the conventional cell."]}, "run_times": {"this_calculation": ["VASP, AM05 single point, 2 runs (6 atoms): 19 s (36 k-points, spin-polarised, light settings) and 85 s (144 k-points) on 16 vCPUs (AMD EPYC).", "The learned potential PET-OMat, finite-difference Hessian to precondition DFT's relaxation (6 atoms): 10 s on 4 vCPUs (AMD EPYC).", "VASP, AM05 relaxation (6 atoms, 36 k-points, 4 steps): 41 s on 16 vCPUs (Intel Xeon).", "VASP, AM05 single point with band energies (6 atoms, 72 k-points, bands at 111 k-points): 60 s on 16 vCPUs (Intel Xeon).", "Together these used 55 vCPU-minutes."]}}